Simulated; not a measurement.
{"formula": "MnCu8", "space_group": "I4/mmm", "property": "magnetic ground state among collinear orders", "method": {"name": "r²SCAN", "program": "dft", "known_error": "On metals of V to Ni other than oxides and halides in our tests, it told rightly whether a magnet has a net moment or is an antiferromagnet in 82 of 96, made strong magnets' net moments 14% too large on average, and gave moments to 13 of 22 that have no magnetic order. Its competing phases and elements may have used any of our builds. Put on one zero, their energies agreed within 0.13 meV per atom in nine of ten, but about one magnetic run in fifty ended in another state."}, "notes": ["The moments are spins alone, and a site's is that within a sphere whose radius is about 0.4 of its atom's shortest bond.", "A label such as Cu1 counts that element's sites, in the structure's order.", "Plain r²SCAN's moments in the antiferromagnetic metals that we tested were about right where the measured ones are large, but 1 to 2 μB too high where those are about 2 μB or less. Plain r²SCAN also gives moments, small or large, to many metals that have no magnetic order."], "caution": "Some of these results are doubtful; see the notes after them.", "values": {"magnetic_order": "antiferromagnetic", "kind_of_order_is_decided_in_this_method": true, "net_moment_μB_per_formula_unit": 0.0, "site_moments_μB": {"Mn": [3.91, -3.91], "Cu1": [0.06, -0.06]}, "list_of_orders": [{"order": "the ground state's order (spins opposed in none of the Mn–Mn pairs at 3.67 Å and all at 5.69 Å)", "energy_meV_per_magnetic_atom": -19.7}, {"order": "spins opposed in none of the Mn–Mn pairs at 3.67 Å and half at 5.69 Å", "energy_meV_per_magnetic_atom": -19.0}, {"order": "spins opposed in half of the Mn–Mn pairs at 3.67 Å and 1/4 at 5.69 Å", "energy_meV_per_magnetic_atom": -4.8}, {"order": "parallel spins", "energy_meV_per_magnetic_atom": 0}, {"order": "spins opposed in all of the Mn–Mn pairs at 3.67 Å and half at 5.69 Å", "energy_meV_per_magnetic_atom": 28}]}, "structure": {"cell": {"a": 7.67, "c": 3.621}, "sites": [["Mn", "2a", 0, 0, 0], ["Cu", "8h", 0.3306, 0.3306, 0], ["Cu", "8i", 0.3358, 0, 0]], "relaxed_in": "r²SCAN", "starting_structure": "a calculated one from the Alexandria database"}, "ground_state": {"method": "r²SCAN", "program": "dft", "energy_above_hull_meV_per_atom": 20}, "notes_on_the_results": {"notes": ["By their coarse meshes of k-points, the list's energies can be several meV off.", "Spins are parallel out to 3.62 Å, and opposed in all of the Mn–Mn pairs at 5.72 Å and in none at 7.24 Å. The spins form alternating (100) layers, 3.8 Å apart.", "This is the lowest state found from six collinear starts. The list's distances and energies, per Mn, are from rougher runs with fewer k-points, on the structure relaxed from parallel spins. With the two compared states relaxed and with the full k-points, this state lies 33 meV per Mn below parallel spins. The list leaves out further states, from +15.7 up."]}}